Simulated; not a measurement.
{"formula": "La2Ga3Ge2", "space_group": "C2/m", "property": "electric field gradients and quadrupole couplings", "method": {"name": "r²SCAN", "program": "dft", "known_error": "In our tests on 74 crystals, 83 quadrupole couplings of various elements lay typically 10% from the measured ones, and within 25% four times in five, though small ones can be far off."}, "notes": ["The gradients are for atoms at rest. Vzz is the tensor's principal value of largest size. A coupling is the size of eQVzz/h, for the isotope's tabulated quadrupole moment Q (Stone, IAEA, INDC(NDS)-0833, 2021). A site's number counts its element's sites in the structure's order."], "caution": "Some of these results are doubtful; see the notes after them.", "values": {"sites": {"La": {"Vzz_1e21_V_per_m2": 3.87, "asymmetry": 0.72, "isotope": "139La", "quadrupole_coupling_size_MHz": 19.3, "highest_NQR_line_MHz": 3.9}, "Ga1": {"Vzz_1e21_V_per_m2": -13.0, "asymmetry": 0.05, "Vzz_axis": "at 41° to its shortest bond (to Ga)", "isotope": "69Ga", "quadrupole_coupling_size_MHz": 53.6, "highest_NQR_line_MHz": 26.8}, "Ga2": {"Vzz_1e21_V_per_m2": 2.21, "asymmetry": 0.74, "Vzz_axis": "at 79° to its shortest bond (to Ga)", "isotope": "69Ga", "quadrupole_coupling_size_MHz": 9.12, "highest_NQR_line_MHz": 4.96}, "Ge": {"Vzz_1e21_V_per_m2": 5.67, "asymmetry": 0.2, "isotope": "73Ge", "quadrupole_coupling_size_MHz": 26.9, "highest_NQR_line_MHz": 4.47}}}, "structure": {"cell": {"a": 11.651, "b": 4.181, "c": 6.624, "beta": 94.77}, "sites": [["La", "4i", 0.3506, 0, 0.2674], ["Ga", "2a", 0, 0, 0], ["Ga", "4i", 0.072, 0, 0.3746], ["Ge", "4i", 0.3529, 0, 0.7831]], "relaxed_in": "r²SCAN", "starting_structure": "a calculated one from the Alexandria database"}, "ground_state": {"method": "r²SCAN", "program": "dft", "energy_above_hull_meV_per_atom": 58, "magnetic_order": "none"}, "notes_on_the_results": {"notes": ["By Löwdin's projections, Ga1's p orbital along the axis of Vzz holds 0.83 electrons, and the two across it 0.57 each on average; Ga2's p orbital along the axis of Vzz holds 0.75 electrons, and the two across it 0.74 each on average. These counts move charge from anions to cations, so they compare only between sites with like neighbours, and to about 0.03 electron. In our tests such counts followed large changes of a gradient, but not always those of about 10%.", "At La and Ge, a coarser mesh of k-points may change the gradient by up to a quarter, or by 0.04 × 10²¹ V/m² where it is small."]}, "run_times": {"this_property": ["r²SCAN single point with electric field gradients, 2 runs (7 atoms): 18 s (1,120 k-points) and 33 s (2,646 k-points) on 16 vCPUs (AMD EPYC).", "r²SCAN single point (7 atoms, 576 k-points): 15 s on 16 vCPUs (AMD EPYC).", "Together these used 18 vCPU-minutes."]}}